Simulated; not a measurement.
{"formula": "Co2NiSi2", "space_group": "Pmma", "property": "orbital make-up of the electronic states", "method": {"name": "r²SCAN, with Löwdin's projections of the states", "program": "our DFT code", "known_error": "In our tests on 61 crystals, our DFT code and VASP agreed within 0.05 eV on a centre and 1 point on a share nine times in ten, but another choice of orbitals often changes a share by 10 to 60% of itself, and typically moves a centre by 0.1 eV, or by 0.3 for an early metal's d and 0.7 for a metal's p."}, "notes": ["Our DFT code projects the states on free atoms' orbitals, made orthogonal by Löwdin's method, and our own script averages over energy, so counts and shares are approximate.", "A shell's centre is the mean energy of the middle 80% of its filled states, over all its element's atoms, and its marks are the means around their 10% and 90% points. Its count includes its share of the bonds, so a formally empty shell has one too.", "Energies are from the Fermi level, and states are counted down to −12 eV, or −17 for Si 3p. A shell may have gaps between its marks, so its centre is a mean and needn't be a level. Weight in a distant band can pull a mark far out, and the centre too.", "Densities of states are of both spins, and are converged to about 5%, except beside narrow peaks and in dips. Those at the Fermi level are averaged over about 0.1 eV, so beside a steep edge they take in its tail.", "The rest of the states lies in shells that aren't named, such as most elements' outer s, or in no orbital, as between the atoms. Most metals' empty p shells aren't projected on, so their neighbours' counts and shares take in part of that weight.", "The remaining notes are on the crystal's structure and ground state.", "r²SCAN puts the magnetic metals Cr, Fe and Co too low in energy beside many of their compounds, so one that has been made can seem unstable, most of all where that element is among its competing phases."], "caution": "The crystal's structure or ground state is in some doubt; see the notes after the results.", "structure": {"cell": {"a": 4.808, "b": 3.676, "c": 6.396}, "sites": [["Co", "2a", 0, 0, 0], ["Co", "2e", 0.25, 0, 0.3353], ["Ni", "2d", 0, 0.5, 0.5], ["Si", "2e", 0.25, 0, 0.6899], ["Si", "2f", 0.25, 0.5, 0.1282]], "relaxed_in": "r²SCAN", "starting_structure": "a calculated one from the Open Quantum Materials Database"}, "values": {"filled_shells": {"Co 3d": {"electrons_per_atom": 8.0, "centre_eV": -2.22, "lower_mark_eV": -4.7, "upper_mark_eV": -0.6}, "Ni 3d": {"electrons_per_atom": 8.9, "centre_eV": -2.15, "lower_mark_eV": -4.3, "upper_mark_eV": -0.8}, "Si 3p": {"electrons_per_atom": 2.9, "centre_eV": -4.45, "lower_mark_eV": -7.9, "upper_mark_eV": -1.8}}, "states_at_the_fermi_level_per_eV_per_atom": 0.43, "mean_states_per_eV_per_atom_in_ranges_from_the_fermi_level": {"−1.5 to 0 eV": 1.39, "−0.3 to 0 eV": 0.51, "0 to 0.3 eV": 0.44, "0 to 1.5 eV": 0.44}, "shares_at_the_fermi_level_percent": {"Co 3d": 61, "Ni 3d": 18, "Si 3p": 14, "the rest": 6}, "states_at_the_fermi_level_per_eV_per_atom_of_its_element": {"Co 3d": 0.65, "Ni 3d": 0.39, "Si 3p": 0.15}}, "ground_state": {"method": "r²SCAN", "program": "our DFT code", "energy_above_hull_meV_per_atom": 89, "magnetic_order": "ferromagnetic"}, "notes_on_the_results": {"notes": ["Within 1.5 eV of the Fermi level the density of states, per eV and atom and averaged over about 0.1 eV, is highest (2.12) at −1.05 eV. It stays above half of that from −1.63 to −0.53 eV, which reaches beyond those 1.5 eV. Within 1.5 eV of the Fermi level it is lowest (0.34) at the upper end of that range.", "The remaining notes are on the crystal's structure and ground state.", "DFT often gives a metal weak moments that the real one lacks, so this one's may not be real."]}, "run_times": {"this_property": ["Our DFT code, r²SCAN single point with density of states, 2 runs (10 atoms, 2,772-point k-mesh for the density of states, spin-polarised): 80 s (480 k-points) and 1.8 min (1,485 k-points) on 16 vCPUs (AMD EPYC)."]}}